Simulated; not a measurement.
{"formula": "SrCu2GaSi", "space_group": "Imm2", "property": "Bader charges", "method": {"name": "r²SCAN, with Bader's analysis of the density", "program": "our DFT code", "known_error": "In our tests on over 100 crystals, our DFT code's and VASP's mean charges of an element differed by 0.01 e in the median, and by about 0.3 e at most, in perchlorates, where our DFT code's match a calculation with all the electrons."}, "notes": ["Sites are numbered by element in the order of the structure's list, and are given only where an element's atoms differ by 0.05 e or more.", "A Bader charge is not an oxidation state: in a salt it's usually smaller, and in an alloy it also counts how the atoms share the space.", "Our own script averages the atoms' charges, and gives any maximum of the density on a bond between two like atoms of a non-metal or metalloid to those atoms.", "Electrons between the atoms, as in an electride, count as an atom's unless the density has a maximum there."], "structure": {"cell": {"a": 4.154, "b": 4.206, "c": 10.347}, "sites": [["Sr", "2a", 0, 0, 0], ["Cu", "2a", 0, 0, 0.3866], ["Cu", "2b", 0, 0.5, 0.7376], ["Ga", "2b", 0, 0.5, 0.2591], ["Si", "2a", 0, 0, 0.6199]], "relaxed_in": "r²SCAN", "starting_structure": "a calculated one from the Alexandria database"}, "values": {"mean_charges_e": {"Sr": 1.36, "Cu": -0.36, "Ga": -0.03, "Si": -0.61}, "charges_of_unlike_sites_e": {"Cu1": -0.47, "Cu2": -0.24}, "mean_basin_volumes_Å3": {"Sr": 17.6, "Cu": 17.0, "Ga": 17.8, "Si": 20.9}}, "ground_state": {"method": "r²SCAN", "program": "our DFT code", "energy_above_hull_meV_per_atom": 82, "magnetic_order": "none"}, "run_times": {"this_property": ["Our DFT code, r²SCAN single point with Bader charges (5 atoms, 960 k-points): 17 s on 4 vCPUs (AMD EPYC)."]}}